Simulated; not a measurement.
{"title": "I• breaking the Ge–Ge dimer bond of (*Ge)₂(*GeI)GeI, on Ge(100)-(2×1), with one I on each dimer atom", "sort": "a radical's attack on a dimer bond", "process": "chemical etching, by neutral molecules or atoms in a vacuum, with no ions, light or solvent", "equation": "(*Ge)₂(*GeI)GeI + I(g) → (*Ge)₂GeI₂ + *GeI•", "notation": "A star marks an atom that is bound to the rest of the solid, a dot a dangling bond, and (g) one molecule or atom in the gas.", "surface": "Ge(100)-(2×1), with one I on each dimer atom. It was made from the H-ended face, with I in place of each H.", "molecules": ["I, iodine atom"], "series": [{"series": "A radical breaks one of a surface atom's bonds (the surface: Ge(100)-(2×1), with one I on each dimer atom; the site: 1; the bond: to *GeI (a dimer bond); the atom's end groups: I; the atom's bonds to the solid: 3; the atom that the radical attacks: the reacting one)", "what_changes": "the etchant", "here": "I"}, {"series": "A radical breaks one of a surface atom's bonds (the etchant: I; the surface: Ge(100)-(2×1), with one I on each dimer atom; the site: 1; the atom's end groups: I; the atom's bonds to the solid: 3; the atom that the radical attacks: the reacting one; the kind of bond: one to the solid)", "what_changes": "the bond", "here": "to *GeI (a dimer bond)"}, {"series": "A radical breaks one of a surface atom's bonds (the etchant: I; the atom's end groups: I; the atom's bonds to the solid: 3; the atom that the radical attacks: the reacting one; the kind of bond: one to the solid)", "what_changes": "the surface and its site, and where an atom has unlike bonds the one that breaks", "here": "Ge(100)-(2×1), with one I on each dimer atom; site 1; (*Ge)₂(*GeI)GeI; bond to *GeI (a dimer bond)"}, {"series": "A radical breaks one of a surface atom's bonds (the etchant: X; the surface: Ge(100)-(2×1), with one X on each dimer atom; the site: 1; the bond: to *GeX (a dimer bond); the atom's end groups: X; the atom's bonds to the solid: 3; the atom that the radical attacks: the reacting one)", "what_changes": "the halogen X", "here": "I"}], "method": {"slab": "The slab was cut from the bulk crystal, with 7 atomic layers and an H-capped back. The lowest 2 layers and their H are held. For this record DFT relaxed all but the 32 held atoms of the slab's 80 (Ge₅₆H₁₆I₈), in a periodic cell of 11.31 by 11.31 Å at 90° (1.28 nm²) that is 30 Å high.", "dft": "Plane-wave PAW DFT, with a cutoff of 510 eV (around which the plane waves fade out), a 2×2 mesh of k-points shifted from Γ by 0.5 and 0.5 of a step, Gaussian smearing of 0.01 eV and a dipole correction. Each gas is one molecule in a box, at the same cutoff. Structures were converged on r²SCAN+rVV10's own forces, to 0.03 eV/Å unless a doubt says otherwise, by our optimiser, in which a learned potential only chooses the next point. Each energy is then a single point with a search for lower electronic states, magnetic ones included. The values in HSE06-D3(BJ), rev-vdW-DF2 and RPBE are such single points on r²SCAN+rVV10's structures, and not those methods' own minima or saddles. RPBE has no dispersion term, so can put a state that dispersion binds, as it does a large adsorbed molecule, far too high.", "search": "Paths were searched with the potential PET-MAD (PET-MAD-S 1.6, learned from r²SCAN without spin), with D3(BJ) added. From 1 choice of reacting atoms it relaxed 102 poses with the bonds half made, tried to climb from 9 of them to saddles, and drove the bonds from 10 other starts, and found 10 paths, repeats included. 3 of the lowest paths were then tried in DFT. The record gives one that runs downhill from the gas if there is one, and otherwise the lowest, preferring those without side reactions. Each saddle has a negative curvature in DFT, and was followed down on both sides. A lower path, or another reaction altogether, may exist. Any barrier between the gas and the path's start wasn't searched for in DFT. Beside those counts, a second search from 26 new starts, with another learned potential, offered DFT one further path. Paths that begin after some other reaction were refused. The lowest product was also sought by a second search, from new starts. Products with no other broken bond were also sought from every side of the bond. In a further try DFT led the etchant to the bond along 4 open lines, which PET-MAD had helped to choose. On a line, one of the etchant's atoms was held near points 0.2 Å apart while the rest relaxed roughly, and was then let go. Saddles were sought freely from the humps of any line that ended as asked. Of 4 starts, none gave the step's new bonds with no other change, and 2 took the etchant to another atom or bond.", "clusters": "A value “on a cluster” is the slab's in HSE06-D3(BJ), plus the named method's less HSE06-D3(BJ)'s on H15Ge10I4, which is cut from each structure around the reacting atoms, with H on its 15 cut bonds. A gas is its own cluster. Those runs are the DFT code's, all-electron and scalar-relativistic, with the functionals in x2c-TZVPPall with added diffuse functions, and with no counterpoise correction. Whatever the cluster leaves out, such as most of a molecule's binding by dispersion, stays the hybrid's. As a test of the cut, the change from r²SCAN+rVV10 to HSE06-D3(BJ) in the reaction energy differs by 0.11 eV between cluster and slab, or 54% of that value.", "zero_point_terms": "They are harmonic, from the vibrations of 10 atoms at and around the reacting bonds, with all the others held.", "warnings": "The optimiser's points go through the program's interface for dynamics, which can warn of a trajectory's energy whenever the search jumps to an unrelated structure. A real change of electronic state at a given structure shows against its single point, and is then listed as a doubt."}, "known_errors": ["For five abstractions of H from silanes and germane by H or Br atoms in the gas, whose measured activation energies are 0.03 to 0.22 eV, r²SCAN+rVV10 and HSE06-D3(BJ) gave no barrier, and CCSD(T) on r²SCAN+rVV10's paths was 67% too low, so all missed our mark. The highest step of one atom's removal didn't predict the measured activation energies of eight whole etches of Si and SiO₂, and missed our mark. Three of those, all by halogens or their atoms, had a stage for which no path to a stable product was found, and the other five were off by 0.8 eV on average (about 80%).", "In a random 44 steps with a whole barrier, a harder search from another seed moved that by a mean 0.04 eV (3%), and lowered no highest saddle by over 0.05 eV, but in two it found only a barrier 0.3 or 0.5 eV (5 or 48%) higher. Of eight with a partial or stray path, it lowered one by 1.05 eV (75% of those barriers' mean). Of 11 with no barrier, it gave a saddle in one. ", "Energies are electronic ones, extrapolated to no smearing, with no zero-point, thermal or entropy terms and no spin–orbit coupling. They hold for this slab and coverage, and the slab's size wasn't varied for this case."], "doubts": ["Semilocal DFT spreads an unpaired electron too widely, which usually lowers a radical's barriers, and can remove them.", "Spin–orbit coupling is left out. It lowers a free halogen atom more than a bound one, so energies from the gas are too low, slightly for Cl and most for I.", "Some of these results are doubtful; see the notes after them."], "reacting_bonds": {"mechanism_searched": "The radical binds to the reacting Ge atom, and the bond parts. An attack on the bond's other atom is another step.", "site_and_mechanism": "directly", "bonds_to_form": ["Ge49–I81"], "bonds_to_break": ["Ge49–Ge52"]}, "outcome": "Two saddles were found on the path. One of the reacting atom's halogens comes to lie nearer another atom, and bridges the two, so the path doesn't end in the named product.", "values": [{"quantity": "barrier, on a path to another product", "definition": "The energy of saddle 1 less that of the path's start. It's the path's largest rise from a minimum to a later saddle. Each method takes its own largest such value, among the sound states that it calculated, so in RPBE it's from the path's start to saddle 2.", "eV": {"r²SCAN+rVV10": 0.79, "HSE06-D3(BJ)": 0.9, "rev-vdW-DF2": 0.42, "RPBE": 0.61, "ωB97M-V on a cluster": 1.4}, "agreement": "The slab's 3 methods with dispersion span 0.48 eV, or 61% of r²SCAN+rVV10's value.", "zero_point_term_to_add_eV": {"r²SCAN+rVV10": -0.02}}, {"quantity": "saddle's energy from the gas, on a path to another product", "definition": "The energy of saddle 1 less that of the reactants apart. It's negative where the saddle lies below the gas's level. Each method takes its own largest such value, among the sound states that it calculated, so in RPBE it's from the reactants apart to saddle 2.", "eV": {"r²SCAN+rVV10": 0.21, "HSE06-D3(BJ)": 0.32, "rev-vdW-DF2": -0.26, "RPBE": 0.3, "ωB97M-V on a cluster": 1.08}, "agreement": "The slab's 3 methods with dispersion disagree on the sign, and span 0.58 eV, or 276% of r²SCAN+rVV10's value. RPBE, without dispersion, has the same sign as r²SCAN+rVV10.", "zero_point_term_to_add_eV": {"r²SCAN+rVV10": -0.02}}, {"quantity": "reverse barrier, on a path to another product", "definition": "The energy of saddle 1 less that of intermediate 1. It's the largest such rise on the way back from the path's end. Another of the path's saddles or minima, which is less sure or has reacted further, would give 0.65 eV in HSE06-D3(BJ) and 0.96 eV in ωB97M-V on a cluster.", "eV": {"r²SCAN+rVV10": 0.53, "HSE06-D3(BJ)": 0.6, "rev-vdW-DF2": 0.39, "RPBE": 0.19, "ωB97M-V on a cluster": 0.72}, "agreement": "The slab's 3 methods with dispersion span 0.21 eV, or 40% of r²SCAN+rVV10's value.", "zero_point_term_to_add_eV": {"r²SCAN+rVV10": -0.02}}, {"quantity": "largest rise, on a path to another product", "definition": "Each method's own largest rise from one state to a later one, between the reactants and the products, among the states that it calculated. In r²SCAN+rVV10 it's from the path's start to saddle 1.", "eV": {"r²SCAN+rVV10": 0.79, "HSE06-D3(BJ)": 0.9, "rev-vdW-DF2": 0.42, "RPBE": 0.63, "ωB97M-V on a cluster": 1.4}, "agreement": "The slab's 3 methods with dispersion span 0.48 eV, or 61% of r²SCAN+rVV10's value.", "zero_point_term_to_add_eV": {"r²SCAN+rVV10": -0.02}}, {"quantity": "adsorption energy", "definition": "The energy of the path's start less that of the reactants apart. It's negative where the gas binds, before it reacts. Only places near the reacting sites were searched.", "eV": {"r²SCAN+rVV10": -0.58, "HSE06-D3(BJ)": -0.58, "rev-vdW-DF2": -0.68, "RPBE": -0.31, "ωB97M-V on a cluster": -0.33}, "agreement": "The slab's 3 methods with dispersion agree on the sign, and span 0.10 eV, or 17% of r²SCAN+rVV10's value. RPBE, without dispersion, has the same sign as r²SCAN+rVV10.", "zero_point_term_to_add_eV": {"r²SCAN+rVV10": 0.0}}, {"quantity": "reaction energy, with further reactions", "definition": "The energy of the path's end less that of the reactants apart. It's negative where the step releases energy. The product is the minimum in which this path ends, and may not be the lowest. It isn't that of the equation as written, since other bonds have changed too (in the path's end, Ge52–I73 formed).", "eV": {"r²SCAN+rVV10": -0.21, "HSE06-D3(BJ)": -0.33, "rev-vdW-DF2": -0.54, "RPBE": 0.32, "ωB97M-V on a cluster": 0.12}, "agreement": "The slab's 3 methods with dispersion agree on the sign, and span 0.33 eV, or 157% of r²SCAN+rVV10's value. RPBE, without dispersion, has the opposite sign to r²SCAN+rVV10. ωB97M-V on a cluster has the opposite sign to r²SCAN+rVV10.", "zero_point_term_to_add_eV": {"r²SCAN+rVV10": 0.0}}], "notes": ["A separate search over sites and conformers found no product of this equation alone that lies more than 0.05 eV below this path's."], "states": {"about": "All of these are r²SCAN+rVV10's, unless a key names another method. An atom's number is its place in the cell, and a bonded neighbour is any atom within about 1.3 times the sum of the covalent radii, which at a saddle can be a mere contact. Energies count from the surface before the step, with any arriving gas far away. An imaginary wavenumber is from DFT's curvature along a direction that the optimiser's model gave, so its size is a lower limit. Bader's charges are left out where their basins were doubtful, and on a slab with covalent bonds between like atoms, where their signs can mislead. Löwdin's are on another scale, and are too positive by the electrons that their orbitals miss, as their mean shows. Atoms' moments are Hirshfeld's. A slab's gap and edges are those of the whole thin slab at its k-points, surface states and underside included, so they aren't the material's own. Those points omit Γ, so they can overstate even the slab's gap, and serve only to compare states. The dipole is the whole cell's, and is positive where its positive end is on top.", "in_order": [{"state": "the surface before the step", "is": "a minimum", "lengths_Å": {"Ge49–Ge52": 2.52}, "bonded_neighbours_Å": {"Ge49": "Ge41 2.43, Ge42 2.43, Ge52 2.52, I73 2.52", "Ge52": "Ge45 2.47, Ge44 2.47, Ge49 2.52, I76 2.52"}, "loewdin_charges_e": {"Ge49": 0.13, "Ge52": 0.13, "mean of all atoms": 0.03}, "gap_eV": {"r²SCAN+rVV10": 1.14, "HSE06-D3(BJ)": 1.56}, "band_edges_from_the_vacuum_eV": {"r²SCAN+rVV10": {"highest_filled": -5.56, "lowest_empty": -4.42}, "HSE06-D3(BJ)": {"highest_filled": -5.81, "lowest_empty": -4.24}}, "dipole_e_Å": -0.6}, {"state": "the arriving gas", "is": "an atom of I", "bonded_neighbours_Å": {"I81": "none"}, "loewdin_charges_e": {"I81": 0.01, "mean of all atoms": 0.01}, "moments_muB": {"molecule": 1.0, "I81": 1.0}}, {"state": "the path's start", "is": "a minimum", "energy_eV": -0.58, "lengths_Å": {"Ge49–I81": 5.41, "Ge49–Ge52": 2.54}, "bonded_neighbours_Å": {"Ge49": "Ge42 2.47, Ge41 2.47, Ge52 2.54, I73 2.59", "Ge52": "Ge45 2.43, Ge44 2.43, Ge49 2.54, I76 2.52", "I81": "I73 3.10"}, "loewdin_charges_e": {"Ge49": 0.09, "Ge52": 0.13, "I81": -0.18, "mean of all atoms": 0.03}, "moments_muB": {"cell": 1.0, "I81": 0.59, "I73": 0.23}, "gap_eV": {"r²SCAN+rVV10": 0.41, "HSE06-D3(BJ)": 0.84}, "dipole_e_Å": -0.86, "other_bonds_since_the_reactants": "I73–I81 formed"}, {"state": "saddle 1", "is": "a saddle", "energy_eV": 0.21, "lengths_Å": {"Ge49–I81": 5.25, "Ge49–Ge52": 3.31}, "angles_deg": {"Ge52–Ge49–I81": 81}, "imaginary_wavenumber_per_cm": 42, "bonded_neighbours_Å": {"Ge49": "Ge42 2.49, Ge41 2.50, I73 2.82, I78 2.97", "Ge52": "Ge45 2.46, Ge44 2.46, I76 2.57, I73 3.00", "I81": "I73 2.88"}, "loewdin_charges_e": {"Ge49": 0.09, "Ge52": 0.03, "I81": -0.23, "mean of all atoms": 0.03}, "moments_muB": {"cell": 1.0, "Ge49": 0.21, "I73": 0.2}, "gap_eV": {"r²SCAN+rVV10": 0.3, "HSE06-D3(BJ)": 0.54}, "dipole_e_Å": -0.89, "other_bonds_since_the_reactants": "Ge49–I78, Ge52–I73 and I73–I81 formed"}, {"state": "intermediate 1", "is": "a minimum", "energy_eV": -0.32, "lengths_Å": {"Ge49–I81": 4.09, "Ge49–Ge52": 4.04}, "bonded_neighbours_Å": {"Ge49": "Ge42 2.49, Ge41 2.49, I73 2.69, I78 3.19", "Ge52": "Ge44 2.44, Ge45 2.44, I76 2.53, I73 2.70", "I81": "I73 3.24"}, "loewdin_charges_e": {"Ge49": 0.11, "Ge52": 0.1, "I81": -0.41, "mean of all atoms": 0.03}, "moments_muB": {"cell": 1.0, "Ge49": 0.29, "I78": 0.21}, "gap_eV": {"r²SCAN+rVV10": 0.46, "HSE06-D3(BJ)": 0.72}, "dipole_e_Å": -0.97, "other_bonds_since_the_reactants": "Ge49–I78, Ge52–I73 and I73–I81 formed"}, {"state": "saddle 2", "is": "a saddle", "energy_eV": -0.2, "lengths_Å": {"Ge49–I81": 3.38, "Ge49–Ge52": 4.27}, "angles_deg": {"Ge52–Ge49–I81": 100}, "imaginary_wavenumber_per_cm": 45, "bonded_neighbours_Å": {"Ge49": "Ge41 2.57, Ge42 2.57, I73 2.72, I78 3.07", "Ge52": "Ge44 2.42, Ge45 2.42, I76 2.52, I73 2.59", "I81": "I73 3.31"}, "loewdin_charges_e": {"Ge49": 0.13, "Ge52": 0.12, "I81": -0.39, "mean of all atoms": 0.03}, "moments_muB": {"cell": 1.0, "Ge49": 0.23, "I81": 0.14, "I78": 0.13}, "gap_eV": {"r²SCAN+rVV10": 0.39, "HSE06-D3(BJ)": 0.64}, "dipole_e_Å": -0.88, "other_bonds_since_the_reactants": "Ge49–I78, Ge52–I73 and I73–I81 formed"}, {"state": "the path's end", "is": "a minimum", "energy_eV": -0.21, "lengths_Å": {"Ge49–I81": 3.05, "Ge49–Ge52": 4.38}, "bonded_neighbours_Å": {"Ge49": "Ge41 2.63, Ge42 2.63, I73 2.76, I81 3.05, I78 3.09", "Ge52": "Ge45 2.42, Ge44 2.42, I76 2.52, I73 2.56", "I81": "Ge49 3.05, I73 3.33"}, "loewdin_charges_e": {"Ge49": 0.12, "Ge52": 0.14, "I81": -0.27, "mean of all atoms": 0.03}, "moments_muB": {"cell": 1.0, "I81": 0.24, "Ge49": 0.17}, "gap_eV": {"r²SCAN+rVV10": 0.33, "HSE06-D3(BJ)": 0.59}, "dipole_e_Å": -0.74, "other_bonds_since_the_reactants": "Ge49–I78, Ge52–I73 and I73–I81 formed"}]}, "structures": {"about": "Positions in Å of the reacting groups and the atoms that hold them, with the vacuum along +z. The minima and saddles are r²SCAN+rVV10's. The slab is periodic in its plane, so two bonded atoms may be printed a cell apart.", "the path's start": "Ge41 4.32 4.20 14.01; Ge42 7.13 6.99 14.00; Ge44 6.98 1.46 14.00; Ge45 9.86 4.34 14.00; Ge49 6.23 5.09 15.31; Ge52 8.02 3.30 15.20; I73 6.04 5.23 17.89; I76 8.96 2.39 17.35; I78 3.30 8.09 17.39; I81 5.52 7.16 20.25", "saddle 1": "Ge41 4.30 4.20 13.99; Ge42 7.10 7.01 14.02; Ge44 7.02 1.51 14.03; Ge45 9.79 4.29 14.04; Ge49 5.72 5.58 15.51; Ge52 8.06 3.24 15.44; I73 6.99 4.66 17.85; I76 9.57 1.72 16.87; I78 3.87 7.46 16.87; I81 6.91 5.45 20.62", "saddle 2": "Ge41 4.33 4.28 14.12; Ge42 7.03 6.99 14.12; Ge44 6.99 1.42 13.95; Ge45 9.90 4.32 13.95; Ge49 5.44 5.88 15.81; Ge52 8.42 2.89 15.23; I73 7.14 4.18 17.07; I76 9.80 1.51 16.83; I78 3.47 7.85 17.11; I81 5.35 5.98 19.19", "the path's end": "Ge41 4.35 4.31 14.17; Ge42 7.00 6.97 14.18; Ge44 6.98 1.41 13.92; Ge45 9.91 4.33 13.92; Ge49 5.42 5.89 15.98; Ge52 8.46 2.85 15.17; I73 7.22 4.10 17.03; I76 9.83 1.48 16.78; I78 3.39 7.93 17.10; I81 5.34 5.98 19.02"}, "notes_on_the_results": {"doubts": ["By the path's end, Ge52–I73 formed too. The equation doesn't show that, and the energies include it.", "One of the potential's lowest adsorbed complexes reacted as DFT relaxed it, by this step or another, so there may be a way with no barrier.", "In the path's end I73 bridges Ge49 and Ge52, which the equation doesn't show.", "The single point of saddle 1, whose energy is the one used, lies 0.06 eV below the run that made its structure, so the two are probably in different electronic states.", "The program warned of the electronic state or energy of saddle 1 (changed spin)."]}, "run_times": ["r²SCAN+rVV10 relaxation, with the learned potential PET-MAD choosing the steps, 7 runs (80 to 81 atoms): 117 to 6,866 s each on 16 vCPUs (AMD EPYC, Intel Xeon).", "r²SCAN+rVV10 single point, with a search for lower electronic states, 17 runs (80 to 81 atoms): 181 to 984 s each on 16 vCPUs (AMD EPYC, AMD EPYC 9755, Intel Xeon).", "search for the step's paths with the learned potential PET-MAD and D3(BJ) (81 atoms): 2,524 s on 16 vCPUs (AMD EPYC).", "starts for a second search with the learned potential PET-MAD and D3(BJ) (81 atoms): 235 s on 8 vCPUs (AMD EPYC).", "searches for saddles and their ends with a learned potential, and not DFT (81 atoms): 122 s on one shared H100.", "single points on a second search's paths with the learned potential PET-MAD and D3(BJ) (81 atoms): 32 s on 4 vCPUs (AMD EPYC).", "r²SCAN+rVV10 relaxation of a molecule in the DFT code, with the learned potential PET-MAD choosing the steps (1 atoms): 49 s on 8 vCPUs (AMD EPYC).", "r²SCAN+rVV10 single point of a molecule in the DFT code, with a search for lower electronic states (1 atoms): 74 s on 8 vCPUs (AMD EPYC).", "r²SCAN+rVV10 search for saddles and their ends in the DFT code, with the learned potential PET-MAD choosing the steps, 2 runs (81 atoms): 7,993 to 9,665 s each on 16 vCPUs (Intel Xeon).", "search for the lowest product with the learned potential PET-MAD and D3(BJ) (81 atoms): 226 s on 16 vCPUs (AMD EPYC).", "first guesses at the step's saddles with the learned potential PET-MAD and D3(BJ) (81 atoms): 259 s on 16 vCPUs (AMD EPYC).", "relaxations with a learned potential, and not DFT (81 atoms): 19 s on one shared H100.", "checks of the proposed structures with the learned potential PET-MAD and D3(BJ) (81 atoms): 24 s on 8 vCPUs (AMD EPYC).", "rev-vdW-DF2 single point of a molecule in the DFT code, with a search for lower electronic states (1 atoms): 57 s on 8 vCPUs (AMD EPYC).", "RPBE single point of a molecule in the DFT code, with a search for lower electronic states (1 atoms): 26 s on 8 vCPUs (AMD EPYC).", "HSE06-D3(BJ) single point of a molecule in the DFT code, with a search for lower electronic states (1 atoms): 38 s on 8 vCPUs (AMD EPYC).", "rev-vdW-DF2 single point, with a search for lower electronic states, 2 runs (80 to 81 atoms): 173 to 479 s each on 16 vCPUs (AMD EPYC, Intel Xeon).", "RPBE single point, with a search for lower electronic states, 2 runs (80 to 81 atoms): 393 to 464 s each on 16 vCPUs (Intel Xeon).", "HSE06-D3(BJ) single point, with a search for lower electronic states, 2 runs (80 to 81 atoms): 25 to 35 s each on one H100.", "rev-vdW-DF2 single points on 4 structures in the DFT code, with a search for lower electronic states (81 atoms): 1,010 s on 16 vCPUs (Intel Xeon).", "RPBE single points on 4 structures in the DFT code, with a search for lower electronic states (81 atoms): 2,385 s on 16 vCPUs (Intel Xeon).", "HSE06-D3(BJ) single points on 4 structures in the DFT code, with a search for lower electronic states (81 atoms): 116 s on one H100.", "r²SCAN+rVV10 force constants by finite differences in the DFT code, 6 runs (80 to 81 atoms): 1,256 to 4,163 s each on 16 vCPUs (AMD EPYC 9755, Intel Xeon 6975P-C).", "r²SCAN+rVV10 force constants by finite differences in the DFT code (1 atoms): 93 s on 8 vCPUs (AMD EPYC).", "search for open lines to the bond with the learned potential PET-MAD and D3(BJ) (81 atoms): 118 s on 16 vCPUs (Intel Xeon).", "r²SCAN+rVV10 search for a direct attack in the DFT code, with the learned potential PET-MAD choosing the steps, 4 runs (81 atoms): 2,616 to 4,527 s each on 16 vCPUs (AMD EPYC, Intel Xeon).", "search for an intact product with the learned potential PET-MAD and D3(BJ) (81 atoms): 371 s on 16 vCPUs (AMD EPYC).", "single points of a molecule or a capped cluster in HSE06-D3(BJ), ωB97M-V, r²SCAN+rVV10, in a triple-zeta basis, in the DFT code, 6 runs (28 to 29 atoms): 37 to 228 s each on 16 vCPUs (AMD EPYC, AMD EPYC 9755).", "single points of a molecule or a capped cluster in HSE06-D3(BJ), ωB97M-V, r²SCAN+rVV10, in a triple-zeta basis, in the DFT code (1 atoms): 7 s on 8 vCPUs (AMD EPYC)."]}